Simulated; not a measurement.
{"formula": "YAuS2", "space_group": "Pnma", "property": "band gap under pressure", "method": {"name": "r²SCAN, from cells of slightly less and more volume with the shape and atoms relaxed, at 0 K", "program": "dft", "known_error": "In our tests of r²SCAN on nine mostly stiff crystals without moments, the gap's dE/d ln V was on average 1.0 eV from the measured one and its dE/dP 7 meV per GPa, though a soft crystal's error per GPa can be many times that."}, "notes": ["The slopes leave out spin–orbit coupling, which can change them.", "The remaining notes are on the crystal's structure and ground state.", "The gap in r²SCAN is typically 20 to 30% too narrow, by our tests."], "structure": {"cell": {"a": 12.948, "b": 4.11, "c": 7.221}, "sites": [["Y", "4c", 0.1449, 0.25, 0.0169], ["Au", "4c", 0.3972, 0.25, 0.0233], ["S", "4c", 0.2993, 0.25, 0.7549], ["S", "4c", 0.4499, 0.25, 0.3277]], "relaxed_in": "r²SCAN", "starting_structure": "a calculated one from the Open Quantum Materials Database"}, "values": {"gap_slope_with_pressure_meV_per_GPa": -30.1, "gap_slope_with_log_volume_eV": 1.56, "least_direct_gap_slope_with_log_volume_eV": 1.52, "hydrostatic_bulk_modulus_GPa": 52.0}, "ground_state": {"method": "r²SCAN", "program": "dft", "energy_above_hull_meV_per_atom": 32, "band_gap_eV": 2.4, "band_gap_with_spin_orbit_eV": 2.32, "magnetic_order": "none"}, "notes_on_the_results": {"notes": ["With 2% less and more volume (steps of 0.02 in ln V), and the shape and atoms relaxed, the pressure changes by +1.10 and −0.99 GPa, which is a bulk modulus of 52.0 GPa. Each 1% of volume changes a by 0.50%, b by 0.43% and c by 0.06%.", "The r²SCAN gap changes by −31 meV when squeezed and by +32 meV when stretched, so dE/d ln V is 1.56 eV and dE/dP is −30.1 meV per GPa.", "The least direct gap changes by −29 meV when squeezed and by +32 meV when stretched, so its dE/d ln V is 1.52 eV and its dE/dP is −29.2 meV per GPa."]}, "run_times": {"this_property": ["r²SCAN relaxation in a fixed cell, 8 runs (16 atoms, 135 k-points): from 9 s (3 steps) to 19 s (5 steps) on 16 vCPUs (AMD EPYC), summing to 2.0 min.", "r²SCAN single point with band energies, 3 runs (16 atoms, 24 k-points, bands at 41 k-points): 7 to 9 s each on 16 vCPUs (AMD EPYC), summing to 24 s.", "Together these used 38 vCPU-minutes."]}}